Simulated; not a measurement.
{"formula": "LaBiS3", "space_group": "P2_1/c", "property": "spin–orbit splittings at the band edges", "method": {"name": "r²SCAN with spin–orbit coupling", "program": "dft", "known_error": "In our tests on 11 semiconductors with no atom heavier than tellurium, r²SCAN's split-off energies were typically 5% under the measured ones (in Carrier and Wei, arXiv:cond-mat/0403409), while its gaps are usually too narrow, and its spin splittings have had only one test against measurement (Sakano et al., arXiv:1205.3005)."}, "notes": ["The bands, and so the gap, were made self-consistent with spin–orbit coupling, with no atom moved.", "The crystal has an inversion, which with time reversal keeps every level twofold, so no band's spins are split.", "Coordinates of k are in the reciprocal axes of the conventional cell.", "The remaining notes are on the crystal's structure and ground state.", "Without spin–orbit coupling, the gap in r²SCAN+rVV10 of a compound of Pb, Bi or Po can be far wider than the real one, as it is in PbTe and Bi₂Te₃.", "With spin–orbit coupling a gap in r²SCAN+rVV10 is usually too narrow, so it needn't be nearer the real one than the gap without."], "values": {"r²SCAN_gap_without_the_coupling_eV": 1.92, "r²SCAN_gap_with_the_coupling_eV": 1.59, "valence_top_at": "near k = (0.5, 0.33, 0)", "conduction_bottom_at": "near k = (0.17, 0, −0.33)", "valence_spin_splitting_meV": 0, "valence_spin_splitting_coefficient_α_eV_Å": 0, "conduction_spin_splitting_meV": 0, "conduction_spin_splitting_coefficient_α_eV_Å": 0}, "structure": {"cell": {"a": 7.402, "b": 7.248, "c": 9.728, "beta": 95.81}, "sites": [["La", "4e", 0.0598, 0.238, 0.1546], ["Bi", "4e", 0.424, 0.7226, 0.5875], ["S", "4e", 0.1135, 0.6219, 0.1086], ["S", "4e", 0.2208, 0.0476, 0.9313], ["S", "4e", 0.3479, 0.5238, 0.8017]], "relaxed_in": "r²SCAN+rVV10", "starting_structure": "a calculated one from the Alexandria database"}, "ground_state": {"method": "r²SCAN+rVV10", "program": "dft", "energy_above_hull_meV_per_atom": 86, "magnetic_order": "none"}, "notes_on_the_results": {"notes": ["Without the coupling, neither edge is a threefold level that lies clear of the other bands, so no split-off energy is given.", "The remaining notes are on the crystal's structure and ground state.", "The crystal lies 86 meV per atom above another structure of this formula, one built by analogy with a form of LaTmS₃, in space group P2_1/m."]}, "run_times": {"this_property": ["r²SCAN single point (20 atoms, 24 k-points): 16 s on 4 vCPUs (Intel Xeon).", "r²SCAN single point (20 atoms, 72 k-points): 18 s on 16 vCPUs (Intel Xeon).", "r²SCAN single point with band energies, 4 runs (20 atoms, 24 k-points): from 10 s (bands at 17 k-points) to 30 s (bands at 68 k-points) on 16 vCPUs, summing to 73 s.", "r²SCAN+SOC single point with band energies (20 atoms, 24 k-points, with a search for the band edges over many further k-points): 48 s on 16 vCPUs (Intel Xeon).", "Together these used 38 vCPU-minutes."]}}